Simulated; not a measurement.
{"formula": "Lu5Sn3", "space_group": "P6_3/mcm", "property": "relaxed structure and ground state", "method": {"name": "optB86b-vdW", "program": "VASP 6.6.1", "in_general": "The crystal is relaxed with density functional theory in VASP, a plane-wave PAW code, using optB86b-vdW, a nonlocal van der Waals functional, with spin. DFT starts from a learned potential's guess (PET-MAD or PET-OMat) where that lies near the starting structure, and from the starting structure too where the guess goes far. A few collinear magnetic orders are tried wherever a moment survives, and the relaxation keeps the starting symmetry unless such an order lowers it. All this is at 0 K, for perfectly ordered crystals, without zero-point energy, spin–orbit coupling or a Hubbard U. VASP gives the energies, forces and stresses, and our own optimiser moves the atoms and the cell, with the stress corrected for the finite cutoff."}, "values": {"volume_Å3_per_atom": 25.75, "density_g_per_cm3": 9.92, "formation_energy_eV_per_atom": -0.684, "band_gap_eV": 0.0, "magnetic_order": "none"}, "structure": {"cell": {"a": 8.682, "c": 6.311}, "sites": [["Lu", "4d", "1/3", "2/3", 0], ["Lu", "6g", 0.2359, 0, 0.25], ["Sn", "6g", 0.6044, 0, 0.25]], "relaxed_in": "optB86b-vdW", "starting_structure": "a calculated one from the Materials Project", "before_relaxation": {"space_group": "P6_3/mcm", "cell": {"a": 8.708, "c": 6.368}, "sites": [["Lu", "4d", "1/3", "2/3", 0], ["Lu", "6g", 0.2373, 0, 0.25], ["Sn", "6g", 0.6054, 0, 0.25]]}}, "notes_on_the_results": {"notes": ["Relaxed Lu₅Sn₃: space group P6_3/mcm, 16 atoms in the primitive cell, 25.75 Å³ per atom, 9.92 g/cm³", "Neighbours: Lu1 has 6 Sn at 3.10 Å and 8 Lu (2 at 3.16 and 6 at 3.75 Å). Lu2 has 5 Sn (2 at 2.99, 1 at 3.20 and 2 at 3.45 Å) and 10 Lu (2 at 3.55, 4 at 3.75 and 4 at 3.76 Å). Sn has 9 Lu at 2.99 to 3.45 Å and 2 Sn at 3.64 Å.", "Formation energy: −0.684 eV per atom, from hcp Lu (space group P6_3/mmc) and white Sn (space group I4_1/amd; optB86b-vdW puts this form 23 meV per atom lower than grey Sn).", "Magnetism: no moments. No lower state came from starting with parallel spins.", "Band gap (optB86b-vdW): none, so it is a metal. The density of states at the Fermi level, averaged over about 0.1 eV, is 0.55 per eV per atom."]}, "run_times": {"this_calculation": ["VASP, optB86b-vdW single point, 4 runs (16 atoms): from 92 s (80 k-points, light settings) to 5.6 min (80 k-points, spin-polarised, light settings) on 32 vCPUs, summing to 13 min.", "The learned potential PET-OMat, finite-difference Hessian to precondition DFT's relaxation (16 atoms): 7 s on 4 vCPUs (AMD EPYC).", "VASP, optB86b-vdW relaxation (16 atoms, 80 k-points, 3 steps): 7.7 min on 32 vCPUs (Intel Xeon).", "VASP, optB86b-vdW single point with band energies (16 atoms, 175 k-points, bands at 47 k-points): 7.8 min on 32 vCPUs (Intel Xeon).", "Together these used 15 vCPU-hours."]}}